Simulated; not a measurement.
{"reaction": "[InH2F]2 → 2 InH2F", "what": "Splitting the dimer of fluorodihydridoindium, in the gas", "about": "Each species is calculated as one uncharged molecule in vacuum, in its lowest form found, whatever its form in a real solid, liquid or vapour. Molecules are chosen to fill series, and some have never been made.", "series": ["Splitting the dimer of MH2F, in the gas", "Splitting the dimer of InFZ2, in the gas", "Splitting the dimer of InH2Z, in the gas"], "method": {"program": "The DFT code, in Gaussian basis sets, with all electrons and scalar relativity (X2C).", "structures": "Shapes, conformers and spins were searched with the learned potential OrbMol-v2. The lowest few of each spin were then relaxed in PBE0-D3(BJ), which also gave the harmonic vibrations. That used x2c-TZVPPall on C and H, and the energies' basis on other atoms.", "energies": "Single points on those structures, each with a search for lower electronic states, in x2c-TZVPPall (quadruple zeta from K on) with added diffuse functions, and with no counterpoise correction. Open shells are unrestricted, and so is a singlet where that lowers it. Each species has the spin that is lowest in ωB97M-V, which is the main method. ωB97M(2) is a double hybrid.", "CCSD(T)": "On restricted Hartree–Fock orbitals, in x2c-TZVPPall, plus MP2's change on going to x2c-QZVPPall with added diffuse functions. Hf to Hg instead have cc-pwCVTZ-PP and cc-pwCVQZ-PP, with core potentials. The valence is correlated, with any shells just under it, and the rest is frozen. It isn't extrapolated to a complete basis.", "thermal_terms": "An ideal gas at 1 bar, of rigid rotors with PBE0-D3(BJ)'s unscaled harmonic vibrations. The entropy of modes under about 100 cm⁻¹ is damped by Grimme's formula. Only one conformer counts, so entropies and free energies of floppy molecules are rough. All the methods share these terms, and the spin–orbit shift.", "charges_and_bond_orders": "Intrinsic charges and spin populations come from the DFT code's own form of intrinsic atomic orbitals, and bond orders are Wiberg–Mayer indices in similar orbitals.", "spin_orbit_coupling": "Its shift is that of self-consistent two-component PBE0, in a triple-zeta basis with spin–orbit core potentials on heavy atoms. A light degenerate radical has its first-order lowering instead, and a free F, Cl or Br atom has its hydride's shift plus that lowering (an atom's from the DFT code's built-in PBE atom)."}, "check_against_measurements": "This reaction counts as unchecked, as the check had too few cases like it. On 20 measured enthalpies of splitting dimers (halides of Li, Na, K, Al, Ga, In, Sn and Fe, and Al2Me6), ωB97M-V is off by a mean of 5 kJ/mol (3.1%), and passes the marks that were set beforehand.", "check_of_the_search": "Of 139 random reactions that were searched again, with 2.5 times the effort and other random starts, 0 of 263 species and 2 of 32 saddles came out over 4 kJ/mol lower. The largest fall in a barrier was 41 kJ/mol (13%). The reaction enthalpies moved by a mean of 0.1 kJ/mol (0.04%). That leaves out 1 whose repeat hadn't ended.", "products_less_reactants": {"enthalpy_at_298_K_kJ_per_mol": {"ωB97M-V": 193.6, "PBE0-D3(BJ)": 182.9, "r²SCAN-D4": 197.4, "ωB97M(2)": 194.3, "CCSD(T)": 195.8}, "agreement": "The 5 values agree on its sign. They span 15 kJ/mol, or 8% of ωB97M-V's.", "its_parts_kJ_per_mol": {"ωB97M-V electronic energy": 200.2, "spin–orbit shift": -0.3, "PBE0-D3(BJ) zero-point energy": -7.7, "heating to 298 K": 1.4}, "PBE0-D3(BJ)_entropy_at_298_K_J_per_mol_K": 170, "ωB97M-V_Gibbs_energy_at_1_bar_kJ_per_mol": {"298 K": 143, "500 K": 108, "700 K": 75}, "D3(BJ)_dispersion's_part_of_PBE0's_value_kJ_per_mol": 6.5}, "ceilings_on_the_rate": {"method": "A rough ceiling, as no path was searched: the equilibrium constant, times the rate at which the two products would rejoin if every collision of hard spheres 5 Å across did so, and at most kT/h. A barrier to rejoining, a change of spin or the need to line up makes the real rate lower, perhaps by powers of ten. It's the forward rate alone, in the high-pressure limit, so a small molecule at a reactor's pressure can be far slower, and a surface far faster. The rates aren't checked against measurements, and an error of 10 kJ/mol changes one 8-fold at 300 °C. The methods share their entropies, whose error can be tenfold too, and isn't in the spread.", "200 °C": {"log10_of_the_rate_per_s": {"ωB97M-V": -3.1, "PBE0-D3(BJ)": -1.9, "r²SCAN-D4": -3.5, "ωB97M(2)": -3.2, "CCSD(T)": -3.3}, "spread_across_methods_in_powers_of_ten": 1.6, "in_ωB97M-V": {"set_by": "the products' parting", "ΔH_kJ_per_mol": 191, "log10_of_the_prefactor_of_exp(−ΔH/RT)_per_s": 18.0}}, "300 °C": {"log10_of_the_rate_per_s": {"ωB97M-V": 0.6, "PBE0-D3(BJ)": 1.6, "r²SCAN-D4": 0.2, "ωB97M(2)": 0.5, "CCSD(T)": 0.4}, "spread_across_methods_in_powers_of_ten": 1.3, "in_ωB97M-V": {"set_by": "the products' parting", "ΔH_kJ_per_mol": 190, "log10_of_the_prefactor_of_exp(−ΔH/RT)_per_s": 17.9}}, "400 °C": {"log10_of_the_rate_per_s": {"ωB97M-V": 3.1, "PBE0-D3(BJ)": 4.0, "r²SCAN-D4": 2.8, "ωB97M(2)": 3.1, "CCSD(T)": 3.0}, "spread_across_methods_in_powers_of_ten": 1.1, "in_ωB97M-V": {"set_by": "the products' parting", "ΔH_kJ_per_mol": 188, "log10_of_the_prefactor_of_exp(−ΔH/RT)_per_s": 17.7}}}, "species": [{"species": "[InH2F]2", "name": "fluorodihydridoindium dimer", "formula": "H4F2In2", "spin": "singlet", "starts_relaxed": {"by the learned potential": 48, "by DFT, until clearly higher": 3}, "in_PBE0-D3(BJ)": {"bonds_to_the_centre": [{"ligand": "H", "count": 4, "distances_Å": {"In–H": 1.7}, "bond_order": 0.92, "relaxed_force_constant_N_per_m": 207, "ligand's_intrinsic_charge_e": -0.17}, {"ligand": "F", "count": 2, "binds": "bridging", "distances_Å": {"In–F": [2.139, 2.141]}, "sum_of_those_bonds'_orders": 0.69, "ligand's_intrinsic_charge_e": -0.59}], "angles_degrees": {"F–In–F": [76], "F–In–H": [105], "H–In–H": [142]}, "distance_between_the_centres_Å": 3.366, "bond_order_between_the_centres": 0.03, "centre's_charge_e": {"intrinsic": 0.93, "Bader": 1.43}, "dipole_moment_D": 0.01, "highest_filled_level_eV": -8.55, "orbital_gap_eV": 7.44, "zero_point_energy_kJ_per_mol": 77.7, "entropy_at_298_K_J_per_mol_K": 360, "strongest_harmonic_infrared_bands_[cm⁻¹,km/mol]": [[398, 400], [420, 88], [573, 161], [597, 225], [1901, 435]], "atoms_Å": "In 0.000 0.000 0.000; H 1.348 1.009 0.241; H -0.778 -0.944 -1.181; F -0.151 -1.145 1.800; In -1.733 -0.189 2.879; H -3.084 -1.197 2.652; H -0.947 0.758 4.053; F -1.590 0.949 1.074"}}, {"species": "InH2F", "name": "fluorodihydridoindium", "formula": "H2FIn", "spin": "singlet", "starts_relaxed": {"by the learned potential": 16, "by DFT, until clearly higher": 3}, "in_PBE0-D3(BJ)": {"bonds_to_the_centre": [{"ligand": "H", "count": 2, "distances_Å": {"In–H": 1.703}, "bond_order": 0.92, "relaxed_force_constant_N_per_m": 204, "ligand's_intrinsic_charge_e": -0.17}, {"ligand": "F", "count": 1, "distances_Å": {"In–F": 1.962}, "bond_order": 0.62, "relaxed_force_constant_N_per_m": 310, "ligand's_intrinsic_charge_e": -0.63}], "angles_degrees": {"F–In–H": [110], "H–In–H": [139]}, "centre's_charge_e": {"intrinsic": 0.98, "Bader": 1.38}, "dipole_moment_D": 3.13, "highest_filled_level_eV": -8.77, "orbital_gap_eV": 6.9, "zero_point_energy_kJ_per_mol": 35.0, "entropy_at_298_K_J_per_mol_K": 265, "strongest_harmonic_infrared_bands_[cm⁻¹,km/mol]": [[406, 53], [536, 206], [559, 119], [1871, 24], [1885, 226]], "atoms_Å": "In 0.000 0.000 0.000; H 0.078 0.951 -1.411; H 0.984 -0.446 1.317; F -1.767 -0.838 0.156"}}], "notes_on_the_results": {"remarks": ["The dimer is bridged by 2 F."]}, "run_times": ["search over shapes, conformers and spins, with the learned potential OrbMol-v2, 2 runs (4 to 8 atoms): 19 to 55 s each on 4 vCPUs (AMD EPYC).", "PBE0-D3(BJ) relaxations and vibrations, in the DFT code, 2 runs (4 to 8 atoms): 74 to 359 s each on 4 vCPUs (AMD EPYC).", "single points in four functionals, with PBE0's charges and bond orders, in the DFT code, 2 runs (4 to 8 atoms): 20 to 80 s each on 4 vCPUs (AMD EPYC).", "PBE0 single points without and with spin–orbit coupling, in the DFT code, 2 runs (4 to 8 atoms): 4 to 9 s each on 4 vCPUs (AMD EPYC).", "CCSD(T) in a triple-zeta basis, and MP2 in a quadruple-zeta one, in the DFT code (8 atoms): 21 s on 16 vCPUs (AMD EPYC).", "CCSD(T) in a triple-zeta basis, and MP2 in a quadruple-zeta one, in the DFT code (4 atoms): 8 s on 4 vCPUs (AMD EPYC)."]}